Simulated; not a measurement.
{"formula": "LiSb3O4Br2", "space_group": "Amm2", "property": "relaxed structure and formation energy", "method": {"name": "r²SCAN", "program": "our DFT code", "known_error": "On oxides and halides in our tests, it missed measured formation enthalpies by 0.07 eV per atom and volumes by 1% on average. Its competing phases and elements may have used any of our builds. Put on one zero, their energies agreed within 0.13 meV per atom in nine of ten, but about one magnetic run in fifty ended in another state."}, "notes": ["A learned potential took the relaxation's first steps, and DFT finished it. No distortion of lower symmetry was looked for, except any that an order of spins or orbitals brings, so the crystal may be unstable against one.", "The values with spin–orbit coupling rest on a further run, with no atom moved. All the others leave it out. In our tests on six compounds, our DFT code and VASP differed by 0.01 eV per atom on average in the coupling's effect on the formation energy.", "The hull is built from a list of measured and predicted phases of these elements, in the same method. Most of those were relaxed by a learned potential and then loosely by DFT, which in a few left the potential's cell as it was.", "A label such as Sb1 counts that element's sites, in the structure's order.", "The formation energy is relative to bcc Li, rhombohedral Sb, O₂ molecules and solid Br₂.", "The gap in r²SCAN is typically 20 to 30% too narrow, by our tests."], "structure": {"cell": {"a": 5.343, "b": 5.354, "c": 12.328}, "sites": [["Li", "2a", 0, 0, 0], ["Sb", "2a", 0, 0, 0.3489], ["Sb", "2b", 0.5, 0, 0.5257], ["Sb", "2b", 0.5, 0, 0.8504], ["O", "8f", 0.2562, 0.243, 0.4358], ["Br", "2a", 0, 0, 0.6922], ["Br", "2b", 0.5, 0, 0.1808]], "relaxed_in": "r²SCAN", "before_relaxation": {"source": "a calculated one, made by putting other elements into a structure from the Materials Project or the Crystallography Open Database and relaxing it with the learned potential PET-OMat", "space_group": "Amm2", "cell": {"a": 5.386, "b": 5.389, "c": 12.471}, "sites": [["Li", "2a", 0, 0, 0], ["Sb", "2a", 0, 0, 0.3512], ["Sb", "2b", 0.5, 0, 0.5284], ["Sb", "2b", 0.5, 0, 0.8527], ["O", "8f", 0.2553, 0.2441, 0.4399], ["Br", "2a", 0, 0, 0.6992], ["Br", "2b", 0.5, 0, 0.191]]}}, "values": {"formation_energy_eV_per_atom": -1.384, "energy_above_hull_meV_per_atom": 20, "cohesive_energy_eV_per_atom": 3.71, "band_gap_eV": 2.03, "gap_is_direct": false, "least_direct_gap_eV": 2.96, "density_g_per_cm3": 5.61, "volume_Å3_per_atom": 17.63, "magnetic_order": "none", "formation_energy_with_spin_orbit_eV_per_atom": -1.37, "band_gap_with_spin_orbit_eV": 1.96, "least_direct_gap_with_spin_orbit_eV": 2.88, "dimensions_of_bonding": 3, "is_polar": true, "nearest_neighbours_Å": {"Li–O": 2.1, "Sb–O": 2.15, "Sb–Br": 3.29}, "neighbours": {"Li": "4 O at 2.10 Å [LiO₄, all to one side, with angles of 82 and 136°]", "Sb1 and Sb3": "4 O at 2.17 Å, 2 Li at 3.25 to 3.26 Å and 4 Br at 3.30 to 3.40 Å [more Br from 4.07 Å]", "Sb2": "4 O at 2.15 Å and 4 Br (2 at 3.29 and 2 at 3.37 Å)", "O": "1 Li at 2.10 Å and 3 Sb (1 at 2.15 and 2 at 2.17 Å)", "Br1": "6 Sb (2 at 3.30, 2 at 3.31 and 2 at 3.37 Å)", "Br2": "6 Sb (2 at 3.29, 2 at 3.38 and 2 at 3.40 Å)"}, "shortest_distances_of_other_pairs_Å": {"Sb–Sb": 3.44}, "lowest_mixture_of_other_formulas": [{"formula": "Sb8O11Br2", "space_group": "P-1", "share_of_atoms": 0.525, "formation_energy_eV_per_atom": -1.343, "structure_is_from": "the Materials Project"}, {"formula": "Sb4O5Br2", "space_group": "P2_1/c", "share_of_atoms": 0.275, "formation_energy_eV_per_atom": -1.271, "structure_is_from": "the Materials Project"}, {"formula": "LiBr", "space_group": "P6_3mc", "share_of_atoms": 0.2, "formation_energy_eV_per_atom": -1.743, "structure_is_from": "the Materials Project"}], "energy_above_that_mixture_meV_per_atom": 20}, "notes_on_the_results": {"notes": ["Through its 4 O, Li shares edges with 4 Sb, and corners with 4 Sb. Through its 4 O and 4 Br, Sb1 shares faces with 4 Sb, edges with 2 Li and 6 Sb, and corners with 4 Sb. Through its 4 O and 4 Br, Sb2 shares a face with 1 Sb, edges with 8 Sb, and corners with 4 Li and 8 Sb. Through its 4 O and 4 Br, Sb3 shares faces with 5 Sb, edges with 2 Li and 2 Sb, and corners with 8 Sb.", "The LiBr in the mixture lies 7 meV per atom below its usual form, which is in space group Fm-3m (COD 9008664).", "Another structure of this formula, one built by analogy with a form of LiBi₃O₄Br₂, in space group Cmcm, lies 2 meV per atom below the crystal, which counts as a tie, and has nearly the same volume.", "No moments survive from a start with parallel spins.", "The band gap is indirect, from a point near k = (0.5, 0.59, 0) to the zone-boundary point k = (0, 0, 1). The least direct gap lies at the zone-boundary point k = (0.5, 0, 0). Here k is in the reciprocal axes of the conventional cell."]}, "run_times": {"relaxation_and_ground_state": ["The learned potential PET-MAD, first guess at the structure, which DFT may not use (10 atoms): 14 s on 4 vCPUs (AMD EPYC).", "Our DFT code, r²SCAN single point, 2 runs (10 atoms): 6 s (36 k-points) and 22 s (75 k-points, spin-polarised) on 4 vCPUs.", "Our DFT code, r²SCAN relaxation (10 atoms, 75 k-points, 7 steps): 32 s on 4 vCPUs (Intel Xeon).", "Our DFT code, r²SCAN relaxation (10 atoms, 200 k-points, 2 steps): 6 s on 16 vCPUs (AMD EPYC).", "Our DFT code, r²SCAN single point with band energies, 3 runs (10 atoms, 75 k-points): from 8 s (bands at 10 k-points) to 24 s (bands at 63 k-points) on 4 vCPUs, summing to 48 s.", "Our DFT code, r²SCAN+SOC single point with band energies (10 atoms, 36 k-points, bands at 10 k-points): 13 s on 4 vCPUs (AMD EPYC).", "Together these used 11 vCPU-minutes."]}}